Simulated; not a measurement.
{"material": "amorphous Al₈₁Ta₇Hf₆La₆ oxide", "nominal_atomic_percent": {"Al": 31.15, "Hf": 2.31, "La": 2.31, "O": 61.54, "Ta": 2.69}, "how_its_cells_were_made": "The learned potential PET-MAD-S 1.6 cooled 6 melts of about 100 atoms (starting temperature 3000 to 3500 K) at 66 to 77 K/ps, with its pressure corrected to DFT's, to 45% of their starting temperature, and then to 300 K in a few ps. VASP, in r²SCAN+rVV10 without spin, then relaxed each glass's atoms and volume at 0 K. Springs kept the hot anions from pairing. So fast a quench leaves more disorder than a real glass has, and the composition may really crystallise or unmix.", "cell": "Number 3 of 6. One cell's values scatter about the glass's.", "atoms_in_the_cell": {"Al": 31, "Hf": 2, "La": 2, "O": 61, "Ta": 3}, "structure": {"method": "A learned potential's quench, last relaxed in r²SCAN+rVV10 by our DFT code.", "cubic_cell_side_angstrom": 10.425, "positions_angstrom": {"Al": [[8.32, 5.61, 3.26], [0.03, 1.36, 2.12], [7.28, 6.21, 6.32], [2.44, 0.39, 0.38], [7.85, 0.72, 1.68], [2.28, 6.2, 2.05], [0.66, 8.6, 1.72], [9.28, 2.23, 6.75], [0.8, 4.3, 3.7], [7.45, 4.51, 1.03], [5.59, 1.85, 6.19], [9.97, 5.31, 5.94], [8.13, 8.5, 3.07], [1.35, 8.77, 9.21], [9.03, 7.71, 8.11], [5.52, 9.88, 2.04], [8.67, 4.66, 8.67], [4.86, 2.06, 1.52], [9.32, 7.06, 0.44], [4.36, 4.67, 0.58], [5.85, 5.82, 9.14], [7.0, 2.15, 9.27], [5.56, 7.25, 4.08], [3.69, 0.08, 7.92], [1.24, 3.56, 0.89], [4.06, 7.86, 10.36], [6.92, 9.15, 6.04], [8.29, 0.63, 4.79], [0.58, 10.24, 6.54], [4.06, 4.22, 3.81], [7.12, 3.53, 4.43]], "Hf": [[4.06, 2.87, 8.72], [10.31, 1.63, 9.46]], "La": [[1.6, 5.34, 8.99], [2.73, 9.6, 3.91]], "O": [[7.62, 5.09, 5.03], [2.55, 3.58, 7.55], [6.22, 1.22, 2.23], [1.1, 6.01, 6.53], [0.6, 1.7, 7.46], [6.04, 5.36, 0.45], [7.22, 7.02, 3.3], [3.83, 0.59, 1.69], [3.89, 1.47, 6.78], [5.52, 3.06, 4.89], [9.2, 1.35, 0.76], [1.61, 0.8, 5.31], [0.6, 3.61, 5.35], [2.79, 9.06, 10.4], [0.89, 10.39, 9.73], [5.32, 9.0, 0.51], [6.49, 0.41, 5.67], [2.38, 5.04, 3.37], [7.83, 3.69, 9.92], [8.66, 5.71, 1.4], [7.31, 9.5, 1.94], [9.43, 0.5, 6.11], [0.48, 7.86, 0.1], [8.56, 1.82, 8.36], [1.0, 10.25, 2.22], [5.27, 9.82, 8.06], [4.88, 5.71, 4.0], [0.9, 8.8, 5.39], [1.94, 7.8, 2.59], [7.1, 5.5, 7.97], [6.21, 7.53, 5.77], [9.94, 5.49, 4.07], [3.4, 7.82, 5.48], [5.44, 2.63, 10.36], [2.23, 9.69, 7.43], [7.5, 3.99, 2.74], [7.63, 8.83, 7.64], [8.14, 8.07, 9.86], [5.32, 7.46, 9.14], [2.43, 7.42, 8.47], [0.18, 3.58, 9.79], [2.9, 3.7, 0.04], [3.61, 6.36, 0.85], [1.35, 1.79, 0.77], [1.11, 5.33, 1.09], [0.09, 8.65, 7.86], [3.07, 2.96, 4.58], [4.41, 4.88, 9.02], [0.42, 3.09, 2.52], [3.34, 1.07, 9.34], [5.0, 8.82, 3.37], [8.95, 0.92, 3.14], [8.15, 2.41, 5.3], [4.46, 3.66, 2.14], [5.95, 2.5, 7.84], [9.38, 4.07, 7.17], [9.51, 6.15, 9.16], [7.01, 0.47, 10.02], [9.51, 8.02, 2.13], [8.94, 6.72, 6.57], [8.06, 9.25, 4.64]], "Ta": [[2.04, 2.5, 6.02], [6.54, 9.17, 9.36], [1.93, 7.73, 6.55]]}}, "density": {"method": "The volume that VASP's r²SCAN+rVV10 gave after the learned potential's quench.", "known_error": "It was 4% from the measured density (root mean square) in 45 oxide glasses and dense films.", "g_per_cm3": 4.38}, "thermal_conductivity": {"method": "Calculated by the harmonic theory of Allen and Feldman, in r²SCAN+rVV10 without spin, by our plane-wave PAW DFT code. That relaxed the cell's atoms again at its volume, to 0.003 eV/Å, and found its force constants by perturbation theory, at 500 eV and Γ. They were interpolated to 4×4×4 wavevectors, with the long-ranged forces of the Born charges. A mode's diffusivity sums its couplings to the others by the heat flux, and we gave that sum's delta function a Gaussian's standard deviation of 1.5 meV, which is four spacings of the lower half of the modes. The modes have Bose–Einstein statistics, and the structure is frozen at every temperature. Anharmonicity, the long free paths of sound waves, any electrons' heat and a film's interfaces are left out.", "known_error": "It usually reads low, and it failed its check on films. For about 55 bulk oxide glasses at room temperature, it gave a median 0.8 of the measured value, and 0.65 to 1.1 for eight in ten. About a quarter of those were measured as diffusivities, which we multiplied by our own heat capacities. For 19 oxide and nitride films the median was 0.8 too, but that range was 0.5 to 1.6, and it predicted the changes between one laboratory's films no better than assuming none. In–Zn and In–Ga–Zn oxides read 0.45 to 0.75, and no oxide of Hf or Zr could be checked. Other temperatures are nearly unchecked, and the cold values can be much lower still, as Si₃N₄'s was at 100 K.", "at_300_k_w_per_m_k": 1.17, "along_x_y_and_z_at_300_k_w_per_m_k": [1.13, 1.28, 1.11], "by_temperature_w_per_m_k": {"100 K": 0.444, "150 K": 0.704, "200 K": 0.908, "250 K": 1.06, "300 K": 1.17, "400 K": 1.32, "500 K": 1.4, "600 K": 1.46}}, "dielectric_response": {"method": "Perturbation theory in r²SCAN+rVV10 by our DFT code, on a shifted 2×2×2 mesh, with the ions' part from the harmonic modes at Γ. One soft mode can dominate that part in a cell.", "known_error": "These weren't themselves checked against measurements. In 356 oxide cells both constants were a median 2% above those of a method in VASP, whose static constant erred by about 25% against measured oxides. That one was 1.6 to 1.8 times too high for five of nine films with much La or Zr, and only 0.4 to 0.6 of the four highest measured constants, those of Nb₂O₅, SrTa₂O₆, LaLuO₃ and a bismuth borate.", "electronic_dielectric_constant": 3.11, "static_dielectric_constant": 11.6, "mean_born_charges_e": {"Al": 2.84, "Hf": 4.41, "La": 4.1, "O": -1.97, "Ta": 5.07}}, "run_times": ["r²SCAN+rVV10 relaxation, perturbation theory with a field and Allen–Feldman sums in our DFT code (99 atoms): 418 s on 16 vCPUs (AMD EPYC)."]}